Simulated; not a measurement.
{"formula": "BaHfN2", "space_group": "P4/nmm", "property": "point defect", "of": {"defect": "K on Ba's site"}, "method": {"name": "HSE06 supercell at one k-point, with the atoms held where r²SCAN left them after a search in PBEsol, and corrected for its size", "program": "VASP 6.6.1, with our DFT code for the band gap and the permittivities, and pydefect 0.10.1 for the correction", "known_error": "Only two deep acceptors' levels were checked, which were 0.06 and 0.13 eV deeper than measured."}, "notes": ["Charges from +1 to −1 were calculated, in a supercell of 64 atoms whose images lie 11.7 Å apart. There, at one mean-value k-point, away from Γ, VASP relaxed eight defect structures with PBEsol, and then, with r²SCAN, the best at each charge that the defect held. A relaxation stops, often at its first step in the second functional, once it is predicted to gain under 4 meV more in the first or 8 meV in the second, and that gain is counted. One that runs out of steps may have up to 50 meV left. The size correction (after Kumagai and Oba) uses a static permittivity of 20 to 31 by axis.", "Only the nearest neighbours are listed, so longer bonds may be left out.", "The remaining notes are on the crystal's structure and ground state.", "The gap in r²SCAN is typically 20 to 30% too narrow, by our tests."], "caution": "Some of these results are doubtful; see the notes after them.", "structure": {"origin_choice": 2, "cell": {"a": 4.132, "c": 8.394}, "sites": [["Ba", "2c", 0.25, 0.25, 0.3486], ["Hf", "2c", 0.25, 0.25, 0.9145], ["N", "2a", 0.75, 0.25, 0], ["N", "2c", 0.25, 0.25, 0.679]], "relaxed_in": "r²SCAN", "starting_structure": "a calculated one from the Materials Project"}, "values": {"host_band_gap_eV": 2.29, "stable_charges": [0, -1], "transition_levels": [{"charges": "0/-1", "above_valence_band_eV": null, "below_conduction_band_eV": null}]}, "ground_state": {"method": "r²SCAN", "program": "our DFT code", "energy_above_hull_meV_per_atom": 0, "magnetic_order": "none"}, "notes_on_the_results": {"notes": ["VASP then ran HSE06 on two of the defect's structures and on the perfect cell, with the atoms held. Those are the states that were stable in r²SCAN or might become so, and the hybrid hasn't tested any other charge. The valence-band top is the perfect cell's highest level, moved by r²SCAN's step from its k-point to the true top, and the gap of 2.3 eV is HSE06's by our DFT code. These values leave out spin–orbit coupling, which narrows the ground state's gap by 0.07 eV.", "A carrier is widely spread in the hybrid. In so small a cell its exchange with itself and the size correction then make its level too deep, so that isn't settled. In our tests such acceptors came out 0.15 to 0.35 eV deeper than measured.", "As the Fermi level rises through the gap, the defect's charge goes from 0 to −1. (0/−1) isn't settled, and came out 0.05 eV above the valence-band top and 2.24 eV below the conduction-band bottom. No positive state was found to be stable in the gap.", "Counting from the valence-band top, the study from r²SCAN's energies, in the same gap, has (0/−1) shallow, about 0.021 eV from the valence-band top by a hydrogen-like model.", "At a charge of −1, it has 9 N at 2.93 to 3.53 Å and 1 Hf at 3.54 Å, where Ba had 9 N at 2.77 to 3.58 Å and 1 Hf at 3.64 Å. At a charge of 0, with one unpaired electron and 53% of the atoms' spin on eight N, it has 9 N at 2.92 to 3.54 Å and 1 Hf at 3.55 Å, where Ba had 9 N at 2.77 to 3.58 Å and 1 Hf at 3.64 Å.", "At a charge of 0 a carrier has a wide orbital, which in so small a cell gains up to 0.11 eV too much by exchange with itself, so it may be bound that much less."]}, "run_times": {"this_property": ["Our DFT code, r²SCAN single point (8 atoms, 64 k-points): 10 s on 4 vCPUs (Intel Xeon Platinum 8488C).", "Our DFT code, HSE06 single point with band energies (8 atoms, 64 k-points, bands at 1 k-point): 25 s on 16 vCPUs (AMD EPYC).", "Our DFT code, r²SCAN single point with band energies (8 atoms, 128 k-points, bands at 4 k-points): 8 s on 4 vCPUs (AMD EPYC).", "Our DFT code, r²SCAN DFPT Γ-point phonons, permittivity and Born charges with their ground state (8 atoms, 100 k-points, further k-points of its own for the field's response): 25 s on 16 vCPUs (AMD EPYC).", "pydefect, finite-size charge corrections, 11 runs: 2 to 3 s each on 4 vCPUs (Intel Xeon), summing to 25 s.", "Its runs, timed or not, include those on the perfect crystal, and the semilocal search for the defect's structures."]}}